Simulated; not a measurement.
{"formula": "Zn2Ni3O8", "space_group": "P6_3mc", "property": "surface energy and band edges", "of": {"face": "(2 0 -2 3)", "terminations": ["O, with Ni2O3 (out of Ni3O7) at 0.20 Å, Ni (out of 3 Ni) at 0.51 Å, ZnO2 at 1.05 Å, 2 O at 1.21 Å, 2 Zn at 1.40 Å, ZnO2 (out of ZnO4) at 1.75 Å and O at 1.90 Å beneath it as cut", "2 O (out of ZnO4), with 2 Ni (out of 3 Ni) at 1.20 Å, NiO4 (out of Ni3O7) at 1.53 Å and ZnO4 at 1.87 Å beneath it as cut"]}, "method": {"name": "r²SCAN+U (U = 2.4 eV on Ni) on a slab", "program": "dft"}, "notes": ["The cut isn't flat, but goes round some atoms.", "The cut breaks 9.1 Ni–O (1.89 to 1.91 Å) and 9.1 Zn–O (1.89 to 2.13 Å) bonds per nm², for the two new faces together.", "The slab's two sides differ, so its energy and stress are their means, and any pair of numbers is in the order of the terminations.", "With a U, the d or f electrons at a face may have several states, and no other was sought.", "The slab is bare and stoichiometric. A learned potential (PET-OMat) chose its cut.", "The remaining notes are on the crystal's structure and ground state.", "In a compound of low-spin Fe, Co or Ni without moments, the gap in r²SCAN+U can be too wide as well as too narrow."], "caution": "Some of these results are doubtful; see the notes after them.", "structure": {"cell": {"a": 5.658, "c": 9.08}, "sites": [["Zn", "2b", "1/3", "2/3", 0], ["Zn", "2b", "1/3", "2/3", 0.384], ["Ni", "6c", 0.1647, 0.8353, 0.6728], ["O", "2a", 0, 0, 0.0706], ["O", "2b", "1/3", "2/3", 0.7782], ["O", "6c", 0.1554, 0.8446, 0.2786], ["O", "6c", 0.4813, 0.5187, 0.5554]], "relaxed_in": "r²SCAN+U (U = 2.4 eV on Ni)", "starting_structure": "a calculated one from the Alexandria database", "slab": {"atoms": 234, "thickness_A": 17.1, "surface_cell": {"a": 5.66, "b": 23.53, "gamma": 83.1}}}, "values": {"mean_surface_energy_J_per_m2": null, "ionisation_energy_eV": null, "electron_affinity_eV": null}, "ground_state": {"method": "r²SCAN+U", "program": "dft", "energy_above_hull_meV_per_atom": 104, "magnetic_order": "none"}, "notes_on_the_results": {"notes": ["As cut, the slab has an electric field inside, from a polar cut or from charge that passes between its sides, and it wasn't relaxed. Another termination of this face needn't have one. Such a field tilts a slab's levels, and makes its energy depend on its thickness. So its figures are unreliable, and none is given as a value.", "The remaining notes are on the crystal's structure and ground state.", "Another structure of this formula, one from the Materials Project in space group C2/m, lies 22 meV per atom below the crystal."], "on_the_method": {"known_error": "None applies, since it gives no value."}}, "run_times": {"this_property": ["The learned potential PET-OMat, first guess at the structure, which DFT may not use (26 atoms): 10 s on 4 vCPUs (AMD EPYC).", "The learned potential PET-OMat, screening and relaxations of candidate slabs, 8 runs: from 10 s (at most 128 atoms) to 5.7 min (at most 200 atoms, 5 faces) on 16 vCPUs, summing to 21 min.", "r²SCAN+U single point, 28 runs: from 19 s (26 atoms, 800 k-points) to 22 min (156 atoms, 40 k-points, cell with vacuum) on 16 vCPUs, summing to 2.4 h.", "r²SCAN+U single point, 3 runs (26 atoms): from 36 s (100 k-points) to 3.0 min (165 k-points) on 4 vCPUs (Intel Xeon), summing to 5.8 min.", "r²SCAN+U single point, 2 runs (234 atoms, 30 k-points, cell with vacuum): 16 min each on 32 vCPUs (Intel Xeon).", "r²SCAN+U relaxation in a fixed cell, 6 runs (cell with vacuum): from 66 s (78 atoms, 12 k-points, 12 steps) to 4.8 min (130 atoms, 28 k-points, 4 steps) on 16 vCPUs, summing to 16 min.", "r²SCAN+U single point with band energies, 2 runs (130 atoms, 60 k-points, bands at 18 k-points, cell with vacuum): 5.1 to 8.2 min each on 16 vCPUs.", "r²SCAN+U single point with band energies, 2 runs (26 atoms, bands at 1 k-point): 28 s (75 k-points) and 37 s (100 k-points) on 4 vCPUs (Intel Xeon).", "HSE06 single point with band energies (26 atoms, 75 k-points, bands at 1 k-point): 32 s on 16 vCPUs (AMD EPYC).", "HSE06 single point, 2 runs (78 atoms, 12 k-points, cell with vacuum): 4.2 to 4.4 min each on 16 vCPUs (AMD EPYC).", "Together these used 71 vCPU-hours.", "These runs were for 10 cuts of its faces together."]}}